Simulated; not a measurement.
{"formula": "FrCmCl4", "space_group": "P-1", "property": "refractive index and optical absorption", "method": {"name": "r²SCAN+rVV10 by independent particles, moved to HSE06's gap, without excitons, local fields, phonons or spin–orbit coupling", "program": "dft", "known_error": "We have no test on magnets, and in our tests on 54 other crystals with direct gaps over 1.2 eV, it missed the refractive index measured below the gap by 3% on average."}, "notes": ["In a magnet one shift for all transitions is crude, and those within an ion's own shell, which colour many such crystals, are missing. If p, d or f levels of Cm form a band edge, spin–orbit coupling mixes them, which can brighten a weak or forbidden transition, though not one that parity forbids. r²SCAN+rVV10 misplaces the f levels of Cm, so the transitions from or to them are unreliable.", "Spin–orbit coupling, which is left out, narrows the band gap by an estimated 0.46 eV, and may move the onsets by as much.", "The onsets share the error of HSE06's gap. We have no test on such magnets, and in our tests on four magnetic dioxides of actinides HSE06 missed the measured gap by 0.3 eV on average.", "Coordinates of k are in the reciprocal axes of the conventional cell.", "The remaining notes are on the crystal's structure and ground state.", "Nearly all the compounds of Cm and Fr from which the hull is built are copies of like elements' compounds, so a missing competing phase is likelier than usual.", "The gap of a halide in r²SCAN+rVV10 is typically 25 to 35% too narrow, by our tests.", "With spin–orbit coupling a gap in r²SCAN+rVV10 is usually too narrow, so it needn't be nearer the real one than the gap without.", "r²SCAN+rVV10 can choose the wrong magnetic order, or give one to a crystal that really has none."], "values": {"refractive_index_at_long_wavelengths": 1.75, "electronic_permittivity": 3.05, "refractive_index_at_589_nm": 1.77, "refractive_index_at_589_nm_by_polarisation": {"at 30° from b": 1.75, "at 40° from a": 1.77, "nearly perpendicular to the ab plane": 1.78}, "birefringence_at_long_wavelengths": 0.029, "birefringence_at_589_nm": 0.031, "abbe_number": 50, "onset_of_direct_absorption_at_1_per_μm_eV": 6.03, "onset_above_band_gap_eV": 0.13, "onset_of_direct_absorption_at_10_per_μm_eV": 6.17, "direct_absorption_at_589_nm_per_μm": 0, "efficiency_of_an_ideal_solar_cell_0.5_μm_thick_by_direct_absorption_percent": 0.0}, "structure": {"cell": {"a": 6.49, "b": 6.951, "c": 8.561, "alpha": 90.1, "beta": 96.81, "gamma": 100.83}, "sites": [["Fr", "2i", 0.2464, 0.2787, 0.0493], ["Cm", "2i", 0.1882, 0.7967, 0.4474], ["Cl", "2i", 0.1001, -0.0033, 0.7041], ["Cl", "2i", 0.1233, 0.5138, 0.6819], ["Cl", "2i", 0.304, 0.7806, 0.1545], ["Cl", "2i", 0.4076, 0.2041, 0.4363]], "relaxed_in": "r²SCAN+rVV10", "starting_structure": "a guess, made by putting other elements into another crystal's structure, with its cell estimated from like compounds, by learned potentials and a fit to DFT's volumes"}, "ground_state": {"method": "r²SCAN+rVV10", "program": "dft", "energy_above_hull_meV_per_atom": 10, "magnetic_order": "antiferromagnetic"}, "notes_on_the_results": {"notes": ["Every transition is moved up by 1.83 eV, which makes the least direct gap 5.97 eV, as in HSE06. The band gap in HSE06 is 5.90 eV, and without phonons nothing is absorbed between the two.", "The transition across r²SCAN+rVV10's least direct gap, at the zone-boundary point k = (0, 0, 0.5), is weak: its Kane energy 2|p|²/m is 0.01 eV, as a mean over polarisations. The first transition at that point whose mean Kane energy is 1 eV or more lies 2.41 eV higher.", "The polarisations' onsets lie close together: their spread, from where one reaches 1 per μm to where all do, is 0.03 eV.", "Up to 13 eV, the mean ε₂, smoothed by 0.1 eV, has peaks of 1.1 at 6.5 eV, 2.4 at 7.7 eV, 3.6 at 9.1 eV and 4.2 at 10.3 eV."]}, "run_times": {"this_property": ["HSE06 single point with band energies (12 atoms, 18 k-points, bands at 6 k-points, spin-polarised): 3.7 min on 32 vCPUs (AMD EPYC).", "r²SCAN+rVV10 single point with independent-particle optics, 2 runs (12 atoms, 120 k-points, spin-polarised): 70 s (1 k-point for the optics, 56 empty bands) and 31 min (90 empty bands, k·p interpolation between the k-points) on 16 vCPUs.", "Together these used 10 vCPU-hours."]}}